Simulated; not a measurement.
{"formula": "W2NI8", "space_group": "P-1", "property": "electric field gradients and quadrupole couplings", "method": {"name": "r²SCAN+U+rVV10 (U = 3 eV on W)", "program": "dft", "known_error": "In our tests on 74 crystals, none a known magnet or with a U, 83 quadrupole couplings lay typically 10% from the measured ones, but small ones can be far off, and in four salts with nearly degenerate d orbitals Fe's Mössbauer splittings were mostly 1.6 to 3 times too large."}, "notes": ["The gradients are for atoms at rest. Vzz is the tensor's principal value of largest size. A coupling is the size of eQVzz/h, for the isotope's tabulated quadrupole moment Q (Stone, IAEA, INDC(NDS)-0833, 2021). A site's number counts its element's sites in the structure's order.", "Spin–orbit coupling is left out, which can move the gradients at and beside W and I. In our tests it moved some heavy elements' by next to nothing, and Bi's in Bi₂Se₃ by over half.", "We haven't compared a gradient at W with measurement, so the known error doesn't cover it.", "The gradients are those of the magnetic state, whose order, uneven filling of the orbitals or slight distortion can give a site a gradient or an asymmetry that the structure's symmetry forbids. Where it makes a site's atoms differ, the largest is given. An NQR line leaves out the hyperfine field of that order, which would split it.", "The remaining notes are on the crystal's structure and ground state.", "The magnetic orders were compared without spin–orbit coupling, which is strong on W, and can change which is lowest.", "r²SCAN+U+rVV10 can choose the wrong magnetic order, or give one to a crystal that really has none."], "caution": "Some of these results are doubtful; see the notes after them.", "values": {"sites": {"W": {"Vzz_1e21_V_per_m2": -17.6, "asymmetry": 0.05}, "N": {"Vzz_1e21_V_per_m2": -4.79, "asymmetry": 0.37, "isotope": "14N", "quadrupole_coupling_size_MHz": 2.37, "highest_NQR_line_MHz": 1.99}, "I1": {"Vzz_1e21_V_per_m2": -40.2, "asymmetry": 0.59, "Vzz_axis": "at 89° to its shortest bond (to W)", "isotope": "127I", "quadrupole_coupling_size_MHz": 668, "highest_NQR_line_MHz": 189}, "I2": {"Vzz_1e21_V_per_m2": -29.9, "asymmetry": 0.87, "Vzz_axis": "at 86° to its shortest bond (to W)", "isotope": "127I", "quadrupole_coupling_size_MHz": 497, "highest_NQR_line_MHz": 134}, "I3": {"Vzz_1e21_V_per_m2": 30.4, "asymmetry": 0.43, "Vzz_axis": "towards a neighbouring W", "isotope": "127I", "quadrupole_coupling_size_MHz": 505, "highest_NQR_line_MHz": 146}, "I4": {"Vzz_1e21_V_per_m2": 29.5, "asymmetry": 0.66, "Vzz_axis": "at 21° to its shortest bond (to W)", "isotope": "127I", "quadrupole_coupling_size_MHz": 490, "highest_NQR_line_MHz": 137}}}, "structure": {"cell": {"a": 7.166, "b": 7.249, "c": 7.405, "alpha": 90.71, "beta": 97.7, "gamma": 97.56}, "sites": [["W", "2i", 0.041, 0.9119, 0.7777], ["N", "1a", 0, 0, 0], ["I", "2i", 0.1137, 0.7919, 0.409], ["I", "2i", 0.2009, 0.6142, 0.9044], ["I", "2i", 0.308, 0.2923, 0.2965], ["I", "2i", 0.3858, 0.1236, 0.8004]], "relaxed_in": "r²SCAN+U+rVV10 (U = 3 eV on W)", "starting_structure": "a guess, made by putting other elements into another crystal's structure, and relaxing or resizing it with learned potentials"}, "ground_state": {"method": "r²SCAN+U+rVV10", "program": "dft", "energy_above_hull_meV_per_atom": 105, "magnetic_order": "ferromagnetic"}, "notes_on_the_results": {"notes": ["By Löwdin's projections, I1's p orbital along the axis of Vzz holds 1.90 electrons, and the two across it 1.67 each on average; I2's p orbital along the axis of Vzz holds 1.84 electrons, and the two across it 1.63 each on average; I3's p orbital along the axis of Vzz holds 1.59 electrons, and the two across it 1.80 each on average. These counts move charge from anions to cations, so they compare only between sites with like neighbours, and to about 0.03 electron. In our tests such counts followed large changes of a gradient, but not always those of about 10%.", "At W and N, a coarser mesh of k-points may change the gradient by up to a quarter, or by 0.04 × 10²¹ V/m² where it is small.", "Where the asymmetry is near 1, Vzz's sign and axis say little.", "The remaining notes are on the crystal's structure and ground state.", "The electrons with a U may settle in several states, and this is the lowest that a search found in this cell.", "A U works against bonds between atoms of Mo or W, and favours moments in their place. In this crystal, atoms of Mo or W have moments, and their polyhedra share edges or faces. Not all such neighbours really bond. But if these do, their moments, their couplings and the gap may be false, and a form with shorter bonds may be more stable.", "The crystal comes out as a metal with its U, which suits insulators: a U favours moments, and an order of charges or orbitals that would open a gap can be missed."]}, "run_times": {"this_property": ["r²SCAN+U+rVV10 single point with electric field gradients, 2 runs (11 atoms, spin-polarised): 96 s (280 k-points) and 2.9 min (560 k-points) on 16 vCPUs (AMD EPYC).", "r²SCAN+U+rVV10 single point (11 atoms, 280 k-points, spin-polarised): 2.1 min on 16 vCPUs (AMD EPYC).", "Together these used 1.7 vCPU-hours."]}}